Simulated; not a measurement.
{"formula": "Mn3Si", "space_group": "Fm-3m", "property": "Raman spectrum", "method": {"name": "harmonic modes at Γ, from force constants by displacements in r²SCAN", "program": "The DFT code, with our own scripts for the modes and their symmetries", "known_error": "In our tests on 8 metals, half of 23 measured Raman lines were met within 2.1%, but three were 13 to 15% off."}, "notes": ["The lines' areas aren't calculated.", "Scattering by magnons is left out.", "The k-points can move a metal's low modes far: in our tests a denser mesh raised one by half in one metal, and made a large imaginary one real in another.", "The remaining notes are on the crystal's structure and ground state.", "A real form can lie above another if it is made at high pressure or temperature. DFT can also misrank two forms, as r²SCAN puts rutile above anatase, and hcp Co above bcc.", "r²SCAN can give a metal moments that are too large, or that the real one lacks, and can choose the wrong order.", "r²SCAN's large moments on Mn made several metals' volumes over 5% too large in our tests."], "caution": "Some of these results are doubtful; see the notes after them.", "values": {"lines_allowed_by_symmetry": 1, "strongest_line_cm-1": 299, "strongest_line_percent_of_area": null, "strongest_line_efficiency_1e-9_per_cm_per_sr": null, "total_efficiency_1e-9_per_cm_per_sr": null, "lines": [{"frequency_cm-1": 299, "symmetry": "T2g", "kinetic_energy_and_motion": "Mn 100%"}], "optical_modes_by_where_symmetry_allows_them": {"Raman": "T2g", "infrared": "2T1u"}}, "structure": {"cell": {"a": 5.645}, "sites": [["Mn", "4a", 0, 0, 0], ["Mn", "8c", 0.25, 0.25, 0.25], ["Si", "4b", 0.5, 0.5, 0.5]], "relaxed_in": "r²SCAN", "starting_structure": "a measured one from the Crystallography Open Database"}, "ground_state": {"method": "r²SCAN", "program": "dft", "energy_above_hull_meV_per_atom": 80, "magnetic_order": "ferrimagnetic"}, "notes_on_the_results": {"notes": ["In r²SCAN the crystal has no gap, so any laser would be in resonance.", "A separate calculation of its harmonic spectrum, by frozen waves, found no imaginary mode at its own wavevectors.", "The remaining notes are on the crystal's structure and ground state.", "The crystal lies 80 meV per atom above another structure of this formula, one from our own calculations in space group I4/mmm."]}, "run_times": {"this_property": ["r²SCAN finite-difference Γ-point phonons with their ground state (4 atoms, 17×17×17 k-mesh, spin-polarised): 75 s on 16 vCPUs (AMD EPYC)."]}}